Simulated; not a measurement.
{"formula": "BiMgIrO6", "space_group": "P-31c", "property": "band gap", "method": {"name": "HSE06, without phonons or spin–orbit coupling", "program": "dft", "known_error": "In our one test on a magnet of a 4d or 5d metal HSE06's gap was about 2 eV wider than the measured one, and in 44 magnetic insulators of 3d metals it missed by 0.7 eV on average."}, "notes": ["Spin–orbit coupling, which is left out, may narrow or close this gap.", "In our tests on 266 insulators with bismuth, it took 0.45 eV off the gap in the median, and up to 1.7.", "HSE06's band edges were sought on its k-mesh, at points where the ground state's bands lie at or near their edges, and where its own levels pointed to a narrower gap. So a place that symmetry doesn't fix is usually taken from those bands, and is only rough.", "HSE06 with spin–orbit coupling isn't set up here for magnets.", "An atomic sphere holds only a third to three quarters of a 4d or 5d ion's spin.", "Coordinates of k are in the reciprocal axes of the conventional cell.", "The remaining notes are on the crystal's structure and ground state.", "The ground state's two gaps alone don't show whether spin–orbit coupling has inverted the bands.", "The magnetic orders were compared without spin–orbit coupling, which is strong on Ir, and can change which is lowest.", "r²SCAN can choose the wrong magnetic order, or give one to a crystal that really has none."], "caution": "Some of these results are doubtful; see the notes after them.", "values": {"band_gap_eV": 0.88, "gap_type": "direct", "valence_top_at": "near k = (0.13, 0.13, 0.09)", "conduction_bottom_at": "near k = (0.13, 0.13, 0.09)", "least_direct_gap_eV": 0.88, "band_gap_with_spin_orbit_eV": null, "sizes_of_the_largest_moments_within_atomic_spheres_μB": {"Ir": 0.95}}, "structure": {"cell": {"a": 5.364, "c": 8.656}, "sites": [["Bi", "2c", "1/3", "2/3", 0.25], ["Mg", "2b", 0, 0, 0], ["Ir", "2d", "2/3", "1/3", 0.25], ["O", "12i", 0.0348, 0.3609, 0.6282]], "relaxed_in": "r²SCAN", "starting_structure": "a calculated one from the Alexandria database"}, "ground_state": {"method": "r²SCAN", "program": "dft", "energy_above_hull_meV_per_atom": 67, "band_gap_eV": 0.36, "band_gap_with_spin_orbit_eV": 0.19, "magnetic_order": "antiferromagnetic"}, "notes_on_the_results": {"notes": ["HSE06 can hold up moments and open a false gap in a compound of a 4d or 5d metal that is really a metal, as many ruthenates and molybdates are."]}, "run_times": {"this_property": ["HSE06 single point with band energies (18 atoms, 48 k-points, bands at 8 k-points, spin-polarised): 1.8 min on 16 vCPUs (AMD EPYC).", "PBEsol+U single point, 4 runs (18 atoms, 18 k-points, spin-polarised): 12 to 18 s each on 4 vCPUs (AMD EPYC), summing to 60 s.", "PBEsol+U search for the lowest filling of the orbitals (18 atoms, 18 k-points, spin-polarised, light settings): 9 s on 4 vCPUs (AMD EPYC).", "HSE06 single point with band energies (18 atoms, 48 k-points, bands at 8 k-points, spin-polarised): 3.3 min on 16 vCPUs (AMD EPYC).", "Together these used 86 vCPU-minutes."]}}